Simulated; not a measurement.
{"formula": "LiN3·H2O", "space_group": "P6_3/mcm", "property": "large polarons", "method": {"name": "r²SCAN, by Fröhlich's model and Feynman's solution of it, from the band masses, the Born charges and the vibrations at Γ", "program": "dft", "known_error": "In our tests on six simple semiconductors and halides, the electrons' coupling lay within 20% of the value that follows from measurements in five (listed by Devreese, arXiv:cond-mat/0004497) and was half of it in CuCl (whose measured phonon we took from memory), and holes, edges of d or f bands and compounds of Pb, Bi or Po weren't tested."}, "notes": ["Masses are in electron masses, at the polar phonons' energy from each band edge, and α is the Fröhlich coupling. The model leaves out short-range forces, which can trap a carrier whatever its α.", "The remaining notes are on the crystal's structure and ground state.", "r²SCAN makes azides too stable beside N₂. So an azide can seem stable though the real one would release energy by giving off N₂.", "The gap in r²SCAN is typically 20 to 30% too narrow, by our tests."], "caution": "Some of these results are doubtful; see the notes after them.", "values": {"electron_frohlich_coupling": null, "electron_polaron_binding_meV": null, "electron_polaron_mass_m_e": null, "hole_frohlich_coupling": null, "hole_polaron_binding_meV": null, "hole_polaron_mass_m_e": null, "mean_longitudinal_polar_phonon_meV": null}, "structure": {"cell": {"a": 9.173, "c": 5.496}, "sites": [["Li", "2b", 0, 0, 0], ["Li", "4d", "1/3", "2/3", 0], ["O", "6g", 0.1782, 0, 0.25], ["N", "6g", 0.5952, 0, 0.25], ["N", "12j", 0.1475, 0.671, 0.25], ["H", "12j", 0.0987, 0.2908, 0.25]], "relaxed_in": "r²SCAN", "starting_structure": "a measured one from the Crystallography Open Database"}, "ground_state": {"method": "r²SCAN", "program": "dft", "energy_above_hull_meV_per_atom": 230, "magnetic_order": "none"}, "notes_on_the_results": {"notes": ["A vibration at Γ is imaginary, at 47i cm⁻¹, so the crystal would distort. That vibration's kinetic energy is 86% N and 13% O.", "ε∞ is 2.55. What follows is for the undistorted crystal, and leaves out any vibration that stays imaginary with the long wave's own field. By the others, 1/ε∞ − 1/ε₀, as a mean over directions, is 0.244. The longitudinal polar modes that screen most lie between 43 and 91 meV. Of all this, only ε∞ counts as a value.", "Electrons, at Γ: the conductivity mass is 1.1, and α uses ⟨√m⟩² = 1.1, over 2 bands. Summed over the polar modes, α is 3.86, and with a mean phonon of 65 meV the length √(ħ/2mω) is 7.3 Å. The polaron is bound by 267 meV, and its mass is 2.6. The bands' mixing, which is left out, would make the polaron heavier. None of these numbers for the electrons counts as a value, since the crystal would distort.", "Holes, at Γ: the conductivity mass is 2.1, and α uses ⟨√m⟩² = 2.3. Summed over the polar modes, α is 5.46, and with a mean phonon of 66 meV the length √(ħ/2mω) is 5.1 Å. The polaron is bound by 389 meV, and its mass is 19. With the band's anisotropy, the coupling is taken to add to the polaron's mass as α = 6.39 would in a round band. By direction and band, the masses run from about 1.1 to 3.4 or more, so one mass stands for them only roughly. The polaron's mass is unsure, since at so strong a coupling it rises steeply with any error in α, and the carrier may trap itself. None of these numbers for the holes counts as a value, since the crystal would distort."]}, "run_times": {"this_property": ["r²SCAN DFPT Γ-point phonons, permittivity and Born charges with their ground state (42 atoms, 45 k-points, further k-points of its own for the field's response): 1.8 min on 16 vCPUs (Intel Xeon).", "r²SCAN single point with band energies (42 atoms, 45 k-points, bands at 42 k-points): 20 s on 16 vCPUs (Intel Xeon).", "Together these used 33 vCPU-minutes."]}}